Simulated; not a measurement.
{"formula": "PbNiAtO6", "space_group": "P312", "property": "magnetocrystalline anisotropy and orbital moments", "method": {"name": "r²SCAN with spin–orbit coupling, by second variation with a local stand-in for r²SCAN's exchange–correlation kernel in the spins' response", "program": "dft", "known_error": "On 20 ferromagnetic metals in our tests, given their measured structures and orders, it had the measured easy direction for 15 and the anisotropy constant within a factor of two for 10, but another order can reverse its sign."}, "notes": ["The finest k-mesh has 1,568 points, with 131 empty bands and a smearing of 0.1 eV.", "In the calculated order, spins are opposed in all of the Ni–Ni pairs at 4.70 Å and in none at 5.30 Å. The real crystal's pattern can be another.", "The remaining notes are on the crystal's structure and ground state.", "Nearly all the compounds of At from which the hull is built are copies of like elements' compounds, so a missing competing phase is likelier than usual.", "Spin–orbit coupling, left out unless a result names it, is strong in At. In our r²SCAN tests it raised four astatides' formation energies by 0.2 eV per At atom, lowered KAtF₄'s by as much, and narrowed the astatides' gaps by up to 0.9 eV.", "r²SCAN+U can choose the wrong magnetic order, or give one to a crystal that really has none."], "caution": "The crystal's structure or ground state is in some doubt; see the notes after the results.", "structure": {"cell": {"a": 5.303, "c": 4.705}, "sites": [["Pb", "1a", 0, 0, 0], ["Ni", "1d", "1/3", "2/3", 0.5], ["At", "1f", "2/3", "1/3", 0.5], ["O", "6l", 0.3456, -0.0047, 0.7386]], "relaxed_in": "r²SCAN+U (U = 2.4 eV on Ni)", "starting_structure": "a guess, made by putting other elements into another crystal's structure, with its cell estimated from like compounds, by learned potentials and a fit to DFT's volumes"}, "values": {"anisotropy_constant_MJ_per_m3": null}, "ground_state": {"method": "r²SCAN+U", "program": "dft", "energy_above_hull_meV_per_atom": 93, "magnetic_order": "antiferromagnetic"}, "notes_on_the_results": {"notes": ["None of the figures below is given as a value, since it is an oxide or a halide that comes out as a metal, which is often false and then spoils the anisotropy.", "Spin–orbit coupling is added to the collinear state by second variation. In r²SCAN the spin moments within atomic spheres are Ni ±1.66, At ±0.04, O ±0.12 μB. This calculation leaves out the U, so its moments and gap differ from the ground state's.", "The spins come out lying in the plane at right angles to c. Along c they cost 0.49 meV per magnetic atom more, so K = −0.68 MJ/m³, to within about 0.01 from the k-points and their smearing.", "Orbital moments within atomic spheres, in second variation, with the spins along c and then along [1 −1 0], and positive where parallel to the atom's spin: Ni 0.089 and 0.085 μB.", "The remaining notes are on the crystal's structure and ground state.", "The crystal comes out as a metal with its U, which suits insulators: a U favours moments, and an order of charges or orbitals that would open a gap can be missed."]}, "run_times": {"this_property": ["r²SCAN single point with force-theorem magnetic anisotropy, 2 runs (18 atoms, 196 k-points, spin-polarised): 82 s and 2.9 min (1,568-point k-mesh for the non-self-consistent bands) on 16 vCPUs.", "pymatgen, Ewald sums of magnetic dipoles: 1 s on 4 vCPUs (AMD EPYC).", "Together these used 68 vCPU-minutes."]}}